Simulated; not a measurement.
{"formula": "Zr5Te6", "space_group": "P-3m1", "property": "relaxed structure and formation energy", "method": {"name": "r²SCAN+rVV10", "program": "dft", "known_error": "On compounds with a large volume per atom in our tests, it missed measured formation enthalpies by 0.06 eV per atom and volumes by 1.7% on average. Its competing phases and elements may have used any of our builds. Put on one zero, their energies agreed within 0.13 meV per atom in nine of ten, but about one magnetic run in fifty ended in another state."}, "notes": ["A learned potential took the relaxation's first steps, and DFT finished it. No distortion of lower symmetry was looked for, except any that an order of spins or orbitals brings, so the crystal may be unstable against one.", "The values with spin–orbit coupling rest on a further run, with no atom moved. All the others leave it out.", "The hull is built from a list of measured and predicted phases of these elements, in the same method. Most of those were relaxed by a learned potential and then loosely by DFT, which in a few left the potential's cell as it was.", "In our tests the cohesive energies of 22 transition metals missed by 0.4 eV per atom on average, and a compound carries its elements' errors in proportion.", "The states at the Fermi level are averaged over about 0.1 eV.", "A label such as Zr1 counts that element's sites, in the structure's order.", "The formation energy is relative to ω-Zr (lower in r²SCAN+rVV10 than its usual form) and trigonal Te.", "Our list of phases has no other structure of this formula, so none was compared."], "values": {"formation_energy_eV_per_atom": -1.056, "energy_above_hull_meV_per_atom": 21, "cohesive_energy_eV_per_atom": 5.14, "band_gap_eV": 0.0, "states_at_fermi_level_per_eV_per_atom": 0.48, "unenhanced_sommerfeld_coefficient_mJ_per_K2_per_mol_of_atoms": 1.14, "density_g_per_cm3": 7.14, "volume_Å3_per_atom": 25.82, "magnetic_order": "none", "formation_energy_with_spin_orbit_eV_per_atom": -1.048, "band_gap_with_spin_orbit_eV": 0.0, "states_at_fermi_level_with_spin_orbit_per_eV_per_atom": 0.49, "dimensions_of_bonding": 3, "is_polar": false, "nearest_neighbours_Å": {"Zr–Te": 2.84}, "neighbours": {"Zr1": "6 Te at 3.00 Å and 6 Zr at 3.50 Å [ZrTe₆ octahedron, angles 78 to 102°]", "Zr2": "6 Te (3 at 2.91 and 3 at 2.97 Å) and 6 Zr at 3.76 Å [ZrTe₆ octahedron, angles 80 to 99°]", "Zr3": "6 Te (2 at 2.84, 2 at 2.91 and 2 at 3.05 Å) and 5 Zr (3 at 3.50 and 2 at 3.64 Å) [ZrTe₆ octahedron, angles 77 to 111°]", "Zr4": "6 Te (2 at 2.89, 2 at 2.93 and 2 at 3.02 Å) and 5 Zr (1 at 3.21, 2 at 3.64 and 2 at 3.76 Å) [ZrTe₆ octahedron, angles 75 to 112°]", "Te1 and Te2": "5 Zr at 2.84 to 3.02 Å", "Te3": "5 Zr (2 at 2.89, 1 at 2.97 and 2 at 3.05 Å)"}, "lowest_mixture_of_other_formulas": [{"formula": "ZrTe", "space_group": "P-6m2", "share_of_atoms": 0.606, "formation_energy_eV_per_atom": -1.074, "structure_is_from": "the Materials Project"}, {"formula": "Zr5Te8", "space_group": "C2/m", "share_of_atoms": 0.394, "formation_energy_eV_per_atom": -1.08, "structure_is_by_analogy": true}], "energy_above_that_mixture_meV_per_atom": 21}, "structure": {"cell": {"a": 11.764, "c": 7.111}, "sites": [["Zr", "1a", 0, 0, 0], ["Zr", "2d", "1/3", "2/3", 0.4888], ["Zr", "6g", 0.2976, 0, 0], ["Zr", "6h", 0.3634, 0, 0.5], ["Te", "6i", 0.1068, 0.8932, 0.2898], ["Te", "6i", 0.2244, 0.7756, 0.7546], ["Te", "6i", 0.441, 0.559, 0.2083]], "relaxed_in": "r²SCAN+rVV10", "before_relaxation": {"source": "a calculated one from the Materials Project", "space_group": "P-3m1", "cell": {"a": 11.822, "c": 7.148}, "sites": [["Zr", "1a", 0, 0, 0], ["Zr", "2d", "1/3", "2/3", 0.4897], ["Zr", "6g", 0.2974, 0, 0], ["Zr", "6h", 0.3637, 0, 0.5], ["Te", "6i", 0.107, 0.893, 0.2884], ["Te", "6i", 0.224, 0.776, 0.7537], ["Te", "6i", 0.4413, 0.5587, 0.2101]]}}, "notes_on_the_results": {"notes": ["Through their 6 Te, Zr1 and Zr2 each share edges with 6 Zr, and corners with 12 Zr (Zr–Te–Zr 128 to 142°). Through its 6 Te, Zr3 shares faces with 2 Zr, edges with 4 Zr, and corners with 10 Zr (Zr–Te–Zr 128 to 142°). Through its 6 Te, Zr4 shares faces with 2 Zr, edges with 5 Zr, and corners with 8 Zr (Zr–Te–Zr 128 to 135°).", "The relaxed crystal is itself among the listed phases, one from the Materials Project, and the Materials Project or the COD lists a sample in its space group.", "No lower state came from starting with parallel or opposed spins. The relaxation ended with a net 0.39 μB in its cell of 33 atoms, which counts as only a trace, so the final run had no spin."]}, "run_times": {"relaxation_and_ground_state": ["The learned potential PET-MAD, first guess at the structure, which DFT may not use (33 atoms): 14 s on 4 vCPUs (AMD EPYC).", "r²SCAN+rVV10 single point, 12 runs: from 10 s (33 atoms, 72 k-points, light settings) to 1.9 min (66 atoms, 36 k-points, spin-polarised, light settings) on 16 vCPUs (AMD EPYC), summing to 7.6 min.", "r²SCAN+rVV10 relaxation, 2 runs (33 atoms, 60 k-points, spin-polarised, 7 steps): 2.1 to 2.4 min each on 16 vCPUs (AMD EPYC).", "r²SCAN+rVV10 single point with band energies (33 atoms, 72 k-points, bands at 49 k-points): 48 s on 16 vCPUs (AMD EPYC).", "r²SCAN+rVV10 single point with density of states (33 atoms, 36 k-points, 288-point k-mesh for the density of states): 23 s on 16 vCPUs (AMD EPYC).", "r²SCAN+rVV10+SOC single point with density of states (33 atoms, 36 k-points, 288-point k-mesh for the density of states): 2.3 min on 16 vCPUs (AMD EPYC).", "Together these used 4.2 vCPU-hours."]}}